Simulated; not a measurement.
{"formula": "SrAu6Si2", "space_group": "P4/mmm", "property": "electric field gradients and quadrupole couplings", "method": {"name": "r²SCAN", "program": "dft", "known_error": "These runs use's own PAW data, which differ from the ground state's."}, "notes": ["The gradients are for atoms at rest. Vzz is the tensor's principal value of largest size. A coupling is the size of eQVzz/h, for the isotope's tabulated quadrupole moment Q (Stone, IAEA, INDC(NDS)-0833, 2021). A site's number counts its element's sites in the structure's order.", "Spin–orbit coupling is left out, which can move the gradients at and beside Au. In our tests it moved some heavy elements' by next to nothing, and Bi's in Bi₂Se₃ by over half."], "caution": "Some of these results are doubtful; see the notes after them.", "values": {"sites": {"Sr": {"Vzz_1e21_V_per_m2": -2.05, "asymmetry": 0.0, "isotope": "87Sr", "quadrupole_coupling_size_MHz": 15.1, "highest_NQR_line_MHz": 2.52}, "Au1": {"Vzz_1e21_V_per_m2": 4.73, "asymmetry": 0.0, "Vzz_axis": "along c", "isotope": "197Au", "quadrupole_coupling_size_MHz": 62.5, "highest_NQR_line_MHz": 31.3}, "Au2": {"Vzz_1e21_V_per_m2": 4.39, "asymmetry": 0.0, "Vzz_axis": "along c (towards a neighbouring Si)", "isotope": "197Au", "quadrupole_coupling_size_MHz": 58.0, "highest_NQR_line_MHz": 29.0}, "Au3": {"Vzz_1e21_V_per_m2": 10.8, "asymmetry": 0.89, "Vzz_axis": "at right angles to c", "isotope": "197Au", "quadrupole_coupling_size_MHz": 143, "highest_NQR_line_MHz": 80.3}, "Si": {"Vzz_1e21_V_per_m2": 1.58, "asymmetry": 0.0}}}, "structure": {"cell": {"a": 4.502, "c": 8.397}, "sites": [["Sr", "1a", 0, 0, 0], ["Au", "1b", 0, 0, 0.5], ["Au", "1d", 0.5, 0.5, 0.5], ["Au", "4i", 0, 0.5, 0.2792], ["Si", "2h", 0.5, 0.5, 0.1467]], "relaxed_in": "r²SCAN", "starting_structure": "a guess, made by putting other elements into a known structure and scaling its cell"}, "ground_state": {"method": "r²SCAN", "program": "dft", "energy_above_hull_meV_per_atom": 19, "magnetic_order": "none"}, "notes_on_the_results": {"notes": ["By Löwdin's projections in the DFT code, Au1's d orbitals hold 9.82 electrons, and dxy + dx²−y² − (dxz + dyz)/2 − dz² is +0.01, with z along the axis of Vzz; Au2's d orbitals hold 9.74 electrons, and dxy + dx²−y² − (dxz + dyz)/2 − dz² is +0.04, with z along the axis of Vzz; Au3's d orbitals hold 9.66 electrons, and dxy + dx²−y² − (dxz + dyz)/2 − dz² is −0.09, with z along the axis of Vzz. These counts move charge from anions to cations, so they compare only between sites with like neighbours, and to about 0.03 electron. A positive imbalance makes Vzz more positive, but uneven p orbitals, which aren't counted, often outweigh it.", "The gradient at Au1, Au2 and Au3 is less sure than the known error says. Those of linear gold(I) were 11 to 38% too small, and those of square-planar gold(III) up to 1.9 mm/s off, most of all where the measured one is near zero.", "At Sr and Si, a coarser mesh of k-points may change the gradient by up to a quarter, or by 0.04 × 10²¹ V/m² where it is small.", "Where the asymmetry is near 1, Vzz's sign and axis say little."]}, "run_times": {"this_property": ["r²SCAN single point with electric field gradients (9 atoms, 2,268 k-points): 77 s on 4 vCPUs (Intel Xeon).", "r²SCAN single point with electric field gradients on a coarser k-mesh as a check (9 atoms, 1,152 k-points): 49 s on 4 vCPUs (Intel Xeon).", "r²SCAN single point (9 atoms, 512 k-points): 24 s on 4 vCPUs (AMD EPYC).", "Together these used 10 vCPU-minutes."]}}